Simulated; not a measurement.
{"formula": "Bi2Mo3O12", "space_group": "P2_1/c", "property": "elastic stiffness", "method": {"name": "r²SCAN, from the stresses under strains of about 1% with the atoms relaxed, at 0 K", "program": "dft", "known_error": "In our tests of r²SCAN on semiconductors and insulators without moments, the bulk modulus was typically 6% from the measured one (167 crystals), and the shear modulus 4%, mostly too high (57)."}, "notes": ["The constants are the independent ones, in Voigt's notation, with x along a and y in the plane of a and b.", "The first three moduli are a polycrystal's, as Hill's means of Reuss's and Voigt's bounds, and they give the sound speeds and the Debye temperature. The hydrostatic bulk modulus is a single crystal's, in the limit of zero pressure. The minimum conductivity is Cahill's estimate of what vibrations alone would carry in the same solid fully disordered, at high temperature, and isn't the crystal's.", "An elastically stable crystal can still have unstable vibrations.", "The values leave out spin–orbit coupling.", "The remaining notes are on the crystal's structure and ground state.", "With spin–orbit coupling a gap in r²SCAN is usually too narrow, so it needn't be nearer the real one than the gap without."], "caution": "The crystal's structure or ground state is in some doubt; see the notes after the results.", "structure": {"cell": {"a": 7.709, "b": 11.463, "c": 11.951, "beta": 114.61}, "sites": [["Bi", "4e", 0.09, 0.1294, 0.4181], ["Bi", "4e", 0.2634, 0.6329, 0.7562], ["Mo", "4e", 0.0435, 0.6139, 0.4191], ["Mo", "4e", 0.2601, 0.1321, 0.8006], ["Mo", "4e", 0.4241, 0.6501, 0.1073], ["O", "4e", 0.0444, 0.2087, 0.8007], ["O", "4e", 0.0606, 0.0542, 0.2394], ["O", "4e", 0.1276, 0.2108, 0.0783], ["O", "4e", 0.1345, 0.5493, 0.5777], ["O", "4e", 0.1564, 0.0584, 0.6603], ["O", "4e", 0.2219, 0.6962, 0.1489], ["O", "4e", 0.2319, 0.7043, 0.4328], ["O", "4e", 0.2962, 0.5606, 0.9791], ["O", "4e", 0.3035, 0.0289, 0.9111], ["O", "4e", 0.3754, 0.2069, 0.4284], ["O", "4e", 0.4568, 0.0503, 0.2799], ["O", "4e", 0.4881, 0.185, 0.7973]], "relaxed_in": "r²SCAN", "starting_structure": "a calculated one from the Materials Project"}, "values": {"bulk_modulus_GPa": 52.6, "shear_modulus_GPa": 28.6, "young_modulus_GPa": 72.6, "poisson_ratio": 0.27, "elastically_stable": true, "elastic_constants_GPa": {"C11": 149, "C12": 35.3, "C13": 24.7, "C22": 99.2, "C23": 23.8, "C33": 78.5, "C44": 25.1, "C55": 15.4, "C66": 34.3, "C15": 5.9, "C25": -4.0, "C35": -4.9, "C46": -0.6}, "density_g_per_cm3": 6.21, "hydrostatic_bulk_modulus_GPa": 50.2, "bulk_modulus_bounds_GPa": [50.2, 54.9], "shear_modulus_bounds_GPa": [26.0, 31.2], "universal_anisotropy_index": 1.1, "bulk_over_shear_modulus": 1.84, "young_moduli_along_x_y_z_GPa": [128, 85.4, 69.3], "linear_compressibilities_along_x_y_z_per_TPa": [3.35, 6.66, 9.89], "longitudinal_sound_speed_km_per_s": 3.82, "transverse_sound_speed_km_per_s": 2.14, "mean_sound_speed_km_per_s": 2.39, "debye_temperature_K": 294, "minimum_lattice_thermal_conductivity_W_per_m_K": 0.77}, "measured": ["Measured: density 5.95 g/cm³ (monoclinic, 298 K)."], "ground_state": {"method": "r²SCAN", "program": "dft", "energy_above_hull_meV_per_atom": 0, "magnetic_order": "none"}, "notes_on_the_results": {"notes": ["The remaining notes are on the crystal's structure and ground state.", "The ground state's band edges weren't searched for again with spin–orbit coupling, so its gap with that may be too wide.", "Without spin–orbit coupling, a wide gap in r²SCAN of an oxide of Bi is typically within about 10% of the measured edge of absorption."]}, "run_times": {"this_property": ["r²SCAN relaxation in a fixed cell for the elastic constants, 9 runs (68 atoms, 24 k-points): from 68 s (4 steps) to 3.0 min (8 steps) on 16 vCPUs (AMD EPYC), summing to 21 min."]}}